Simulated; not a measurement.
{"formula": "PdRh2Te6", "space_group": "C2/m", "property": "relaxed structure and formation energy", "method": {"name": "r²SCAN+rVV10", "program": "dft"}, "notes": ["A learned potential took the relaxation's first steps, and DFT finished it. No distortion of lower symmetry was looked for, except any that an order of spins or orbitals brings, so the crystal may be unstable against one.", "The values with spin–orbit coupling rest on a further run, with no atom moved. All the others leave it out.", "The hull is built from a list of measured and predicted phases of these elements, in the same method. Most of those were relaxed by a learned potential and then loosely by DFT, which in a few left the potential's cell as it was.", "In our tests the cohesive energies of 22 transition metals missed by 0.4 eV per atom on average, and a compound carries its elements' errors in proportion.", "The states at the Fermi level are averaged over about 0.1 eV.", "A label such as Te1 counts that element's sites, in the structure's order.", "The formation energy is relative to fcc Pd (ferromagnetic in r²SCAN+rVV10, unlike the real metal; the moments lower that metal by about 10 meV per Pd atom), fcc Rh and trigonal Te.", "Our list of phases has no other structure of this formula, so none was compared."], "values": {"formation_energy_eV_per_atom": -0.407, "energy_above_hull_meV_per_atom": 29, "cohesive_energy_eV_per_atom": 3.86, "band_gap_eV": 0.0, "states_at_fermi_level_per_eV_per_atom": 0.37, "unenhanced_sommerfeld_coefficient_mJ_per_K2_per_mol_of_atoms": 0.86, "density_g_per_cm3": 8.15, "volume_Å3_per_atom": 24.39, "magnetic_order": "none", "formation_energy_with_spin_orbit_eV_per_atom": -0.4, "band_gap_with_spin_orbit_eV": 0.0, "states_at_fermi_level_with_spin_orbit_per_eV_per_atom": 0.37, "dimensions_of_bonding": 3, "is_polar": false, "nearest_neighbours_Å": {"Rh–Te": 2.61, "Pd–Te": 2.69}, "neighbours": {"Pd": "6 Te (2 at 2.69 and 4 at 2.73 Å) [PdTe₆ octahedron, angles 85 to 95°]", "Rh": "6 Te at 2.61 to 2.74 Å [RhTe₆ octahedron, angles 81 to 100°]", "Te1": "2 Rh at 2.63 Å, 1 Pd at 2.69 Å and 1 Te at 3.21 Å", "Te2": "3 Rh (2 at 2.69 and 1 at 2.74 Å) and 1 Te at 3.21 Å", "Te3": "1 Rh at 2.61 Å, 2 Pd at 2.73 Å and 1 Te at 2.88 Å"}, "lowest_mixture_of_other_formulas": [{"formula": "RhTe2", "space_group": "C2/m", "share_of_atoms": 0.667, "formation_energy_eV_per_atom": -0.479, "structure_is_by_analogy": true}, {"formula": "PdTe2", "space_group": "P-3m1", "share_of_atoms": 0.333, "formation_energy_eV_per_atom": -0.349, "structure_is_from": "the Materials Project"}], "energy_above_that_mixture_meV_per_atom": 29}, "structure": {"cell": {"a": 20.103, "b": 4.029, "c": 5.422, "beta": 90.8}, "sites": [["Pd", "2a", 0, 0, 0], ["Rh", "4i", 0.3399, 0, 0.5152], ["Te", "4i", 0.1226, 0, 0.2052], ["Te", "4i", 0.2179, 0, 0.7355], ["Te", "4i", 0.4541, 0, 0.2931]], "relaxed_in": "r²SCAN+rVV10", "before_relaxation": {"source": "a calculated one, made by putting other elements into a structure from the Materials Project or the Crystallography Open Database and relaxing it with the learned potential PET-OMat", "space_group": "C2/m", "cell": {"a": 20.251, "b": 4.082, "c": 5.464, "beta": 90.51}, "sites": [["Pd", "2a", 0, 0, 0], ["Rh", "4i", 0.3401, 0, 0.5131], ["Te", "4i", 0.1229, 0, 0.2069], ["Te", "4i", 0.2173, 0, 0.7337], ["Te", "4i", 0.4546, 0, 0.2912]]}}, "notes_on_the_results": {"notes": ["Through its 6 Te, Pd shares edges with 2 Pd, and corners with 8 Rh. Through its 6 Te, Rh shares edges with 4 Rh, and corners with 4 Pd.", "The RhTe₂ in the mixture lies 24 meV per atom below a measured form, which is in space group Pa-3 (COD 4124648).", "No lower state came from starting with parallel or opposed spins."], "on_the_method": {"known_error": "On compounds with a large volume per atom in our tests, it missed measured formation enthalpies by 0.06 eV per atom and volumes by 1.7% on average. Its competing phases and elements may have used any of our builds. Put on one zero, their energies agreed within 0.13 meV per atom in nine of ten, but about one magnetic run in fifty ended in another state."}}, "run_times": {"relaxation_and_ground_state": ["The learned potential PET-MAD, first guess at the structure, which DFT may not use (9 atoms): 11 s on 4 vCPUs (Intel Xeon).", "r²SCAN+rVV10 single point, 10 runs: from 9 s (9 atoms, 48 k-points, spin-polarised) to 3.2 min (18 atoms, 100 k-points, spin-polarised, light settings) on 4 vCPUs, summing to 9.4 min.", "r²SCAN+rVV10 single point (9 atoms, 160 k-points, spin-polarised, light settings): 6 s on 16 vCPUs (Intel Xeon 6975P-C).", "r²SCAN+rVV10 relaxation (9 atoms, 200 k-points, 6 steps): 52 s on 4 vCPUs (Intel Xeon Platinum 8488C).", "r²SCAN+rVV10 single point with band energies (9 atoms, 200 k-points, bands at 264 k-points): 19 s on 16 vCPUs (AMD EPYC).", "r²SCAN+rVV10 single point with density of states (9 atoms, 100 k-points, 800-point k-mesh for the density of states): 27 s on 4 vCPUs (Intel Xeon 6975P-C).", "r²SCAN+rVV10+SOC single point with density of states (9 atoms, 100 k-points, 800-point k-mesh for the density of states): 31 s on 16 vCPUs (AMD EPYC).", "Together these used 59 vCPU-minutes."]}}